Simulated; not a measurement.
{"formula": "CrMnSb2", "space_group": "P-3m1", "property": "plasma frequency and Fermi velocity", "method": {"name": "r²SCAN", "program": "The DFT code and BoltzTraP2 26.3.1", "known_error": "In our tests on 28 metals, its plasma frequencies missed the measured ones by 13% in the median and were mostly too high, most of all in the magnets Fe and FeSn, at 1.7 and 2.6 times the measured."}, "notes": ["BoltzTraP2 interpolated the bands from 285 irreducible k-points. The sums over the Fermi surface are at 300 K, without spin–orbit coupling. The plasma frequency is Drude's, unscreened. All electrons are taken to have one mean free path λ, which isn't calculated. Correlations that make electrons heavier are left out.", "These are the figures of the magnetic order that is given, and can change much with that order.", "The remaining notes are on the crystal's structure and ground state.", "r²SCAN puts the magnetic metals Cr, Fe and Co too low in energy beside many of their compounds, so one that has been made can seem unstable, most of all where that element is among its competing phases.", "r²SCAN can give a metal moments that are too large, or that the real one lacks, and can choose the wrong order."], "values": {"plasma_frequency_eV": 4.45, "rms_fermi_velocity_1e5_m_per_s": 6.69, "resistivity_times_mean_free_path_1e-16_ohm_m2": 18.0, "lowest_plasma_frequency_eV": 4.32, "highest_plasma_frequency_eV": 4.51, "resistivity_times_mean_free_path_along_best_axis_1e-16_ohm_m2": 17.6, "resistivity_times_mean_free_path_along_worst_axis_1e-16_ohm_m2": 18.8, "spin_polarisation_of_current_percent": 79}, "structure": {"cell": {"a": 4.064, "c": 6.058}, "sites": [["Cr", "1a", 0, 0, 0], ["Mn", "1b", 0, 0, 0.5], ["Sb", "2d", "1/3", "2/3", 0.2463]], "relaxed_in": "r²SCAN", "starting_structure": "a calculated one from the Materials Project"}, "ground_state": {"method": "r²SCAN", "program": "dft", "energy_above_hull_meV_per_atom": 5, "magnetic_order": "ferromagnetic"}, "notes_on_the_results": {"notes": ["The plasma frequency is 4.51 eV in the ab plane and 4.32 along c, with a root mean square of 4.45.", "The resistivity times λ is 17.6 × 10⁻¹⁶ Ω m² in the ab plane and 18.8 along c, with a harmonic mean of 18.0.", "The mean plasma frequency is 4.21 eV for the majority spin and 1.43 eV for the minority spin, which add in squares. In these sums the two spins have 0.30 and 0.07 states per eV and atom, with root-mean-square velocities of 6.99 and 5.11 × 10⁵ m/s. With one relaxation time, the current's spin polarisation is 79%, in favour of the majority spin."]}, "run_times": {"this_property": ["r²SCAN single point with band energies, 3 runs (4 atoms, 2,816 k-points, spin-polarised): from 15 s (bands at 101 k-points) to 18 s (bands at 320 k-points) on 16 vCPUs (AMD EPYC), summing to 50 s.", "BoltzTraP2, band interpolation and Boltzmann transport, 2 runs (4 atoms, 7 bands): 10 s (101 irreducible k-points) and 12 s (285 irreducible k-points) on 4 vCPUs (Intel Xeon).", "Together these used 15 vCPU-minutes."]}}